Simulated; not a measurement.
{"formula": "ScZrAsP", "space_group": "P4/mmm", "property": "optical response and colour of a metal", "method": {"name": "r²SCAN", "program": "dft", "known_error": "In our tests on 21 metals, its reflectance near 633 nm missed the measured one by 4 percentage points in the median, but by 19 to 28 in copper, TiN and AuAl₂, and in an earlier test by 38 in VN."}, "notes": ["The spectrum is that of independent particles, without local fields or spin–orbit coupling. The free electrons' damping isn't calculated, but taken as 0.1 eV. The transitions between bands are smeared by 0.1 eV, and their lifetimes, which would smooth peaks and dips, are left out.", "A reflectance is a flat surface's at normal incidence, and the colour is that of its mirror reflection in daylight. They and ε are means over polarisations. The film is free-standing and has that mean ε, and the sunlight is AM1.5G. The sphere is far smaller than the wavelength, and a value for a range is a mean over photon energy. The dip is the lowest clear local minimum from 390 to 750 nm, and its place is only rough.", "The lowest plasmon is taken as the first energy at which ε₁ rises through zero with an ε₂ under 2, or under 5 if that zero is sharp. The strongest peak of energy loss can lie far higher. Over 8 eV ε₁ often grazes zero, so the plasmon can be many eV wide, and another zero could have counted. Its energy hasn't been tested against measurement."], "structure": {"cell": {"a": 3.794, "c": 5.396}, "sites": [["Sc", "1a", 0, 0, 0], ["Zr", "1d", 0.5, 0.5, 0.5], ["As", "1c", 0.5, 0.5, 0], ["P", "1b", 0, 0, 0.5]], "relaxed_in": "r²SCAN", "starting_structure": "a calculated one from the Alexandria database"}, "values": {"unscreened_plasma_energy_of_free_electrons_eV": 5.19, "polarisation_of_plasmon_and_onset": "none, as they are those of the mean ε", "lowest_plasmon_eV": 18.14, "interband_onset_eV": null, "reflectance_percent": {"450 nm": 38, "550 nm": 37, "633 nm": 34, "650 nm": 35}, "permittivity_at_633_nm": {"ε1": 5.0, "ε2": 9.0}, "dip_in_reflectance": {"wavelength_nm": 620, "reflectance_percent": 34}, "interband_ε2": {"0.5 eV": 6.2, "0.75 eV": 6.7, "1 eV": 8.2, "1.25 eV": 7.7, "1.5 eV": 7.5, "2 eV": 8.7, "3 eV": 12, "5 eV": 9.8}, "colour_CIELAB": {"L*": 67, "a*": -1, "b*": -2, "C*": 2}, "sunlight_absorbed_by_an_opaque_piece_percent": 53, "daylight_through_a_10_nm_film_percent": 40, "width_of_hyperbolic_range_eV": 0.0, "absorption_of_a_small_sphere_in_water_um2_per_um3": {"400 to 700 nm": 13, "700 to 1350 nm": 12}, "mean_interband_ε2_from_800_to_2500_nm": 7.3}, "ground_state": {"method": "r²SCAN", "program": "dft", "energy_above_hull_meV_per_atom": 39, "magnetic_order": "none"}, "notes_on_the_results": {"notes": ["The free electrons' plasma energy is 5.19 eV (5.1 across c and 5.3 along c). The mean ε₁ first rises through zero at 1.42 eV, but with an ε₂ of 8.2 that is too damped to count as a plasmon. The lowest zero that is sharp, or has little loss, is the plasmon at 18.14 eV.", "Up to 8 eV, the mean ε₂ of the transitions between bands has local peaks of 13 at 3.3 eV and 8.9 at 6.4 eV. It is already over 1 at 0.3 eV, the lowest energy that is looked at, so no onset is given. A clear window, in which it stays under 1 just above the plasmon, is looked for only where the plasmon lies under 5 eV.", "Between 0.5 and 5 eV, a small sphere of it in water absorbs with its most prominent peak at 1.35 eV, where its cross-section for each volume is 16 μm² per μm³ and ε is −1.3 + 7.9i for the polarisation that absorbs most. By 5 eV that cross-section has risen further, to 48. The sphere's plasmon needs ε₁ near −3.5 and a small ε₂.", "From 4.78 eV to 5.11 eV, ε₁ is negative for one polarisation and positive for another. But to count as hyperbolic it has to be larger in size than ε₂ in both, and no such range is 0.05 eV wide. Within that stretch it comes nearest at 4.97 eV, where ε is 0.61 + 9.9i across c and −0.59 + 9.8i along c."]}, "run_times": {"this_property": ["r²SCAN single point with independent-particle optics (4 atoms, 720 k-points, 180-point k-mesh for the optics, 58 bands, k·p interpolation between the k-points): 30 s on 4 vCPUs (AMD EPYC)."]}}